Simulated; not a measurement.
{"material": "amorphous Ge₃₀Se₅₂Te₁₃S₅", "family": "infrared chalcogenide glasses", "design": {"base": "Se", "second": "Ge", "second_percent": 30, "third": "Te", "third_percent": 13, "fourth": "S", "fourth_percent": 5}, "nominal_atomic_percent": {"Ge": 30.0, "S": 5.0, "Se": 52.0, "Te": 13.0}, "method": "One cell of this glass, which learned potentials quenched from the melt and DFT then relaxed. One cell's values scatter about the glass's. The melts were cooled under a load, which was chosen to bring six trial glasses near their measured densities. So fast a quench leaves more disorder than a real glass has, and the composition may really crystallise or unmix. VASP then calculated the cells in r²SCAN+rVV10 at one k-point, without spin. A cell counts as relaxed if no force is over 0.15 eV/Å. A learned potential proposes how the ions follow a strain or a field, and directions in which it slides are pinned. That can leave one cell's modulus a fifth too high. The moduli are Voigt's averages, an upper bound. Neighbours are counted within 0.4 Å of the sum of their covalent radii but not across four-membered rings, and their means are over the atoms. The mean bond length averages each kind of bond's median. The formation energy is from the elements' crystals and molecules, whose runs had their own cutoff and k-meshes, with no correction. The electrons' responses are plain r²SCAN's. The spectrum is of independent electrons on a finer mesh, with the empty bands raised by HSE06's shift. Tauc's line is fitted where α is 100,000 to 400,000 per cm. The index is at 1550 nm, from that spectrum alone. The index leaves out the defects' absorption, below the Tauc gap or under 0.25 eV in r²SCAN. A nearly gapless cell's index can be a fifth from the others'.", "check_against_measurements": {"summary": "Against measurements on chalcogenide films and glasses, this method's mean error, and its root-mean-square error in a change, were: density 3% low and 4% (32 cases, and 1 with no value); Young's modulus 14% low and 20% (32 cases); index 7% high and 11% (18 cases); dielectric constant κ 4% high and 24% (8 cases, and 2 with no value); Tauc gap 22% low and 29% (27 cases). Over amorphous materials of all sorts, they were 1% high and 2% for 50 bond lengths, and 1% high and 13% for 53 coordination numbers. Between like materials the Tauc gap did no better than predicting no change. There were too few cases to judge dielectric constant κ. No formation energy or thermal conductivity was compared.", "properties": {"density": {"bar": "met", "least_change_taken_as_resolved": "10%"}, "Young's modulus": {"bar": "missed, with an error in a change of 20%, against a bar of 13% and 44% for predicting no change", "least_change_taken_as_resolved": "22%"}, "refractive index": {"bar": "missed, with an error in a change of 11%, against a bar of 3.5% and 22% for predicting no change", "least_change_taken_as_resolved": "13%"}, "mean bond length": {"bar": "missed, with an error in a change of 2.7% among films, against a bar of 2% and 22% for predicting no change", "least_change_taken_as_resolved": "4%"}, "mean coordination number": {"bar": "missed, with an error in a change of 13% (15% among films), against a bar of 10% and 69% for predicting no change", "least_change_taken_as_resolved": "17%"}}, "failed": {"Tauc gap, between like materials": "an error in a change of 29%, against a bar of 9% and 24% for predicting no change"}}, "atoms_in_the_cell": {"Ge": 30, "S": 5, "Se": 52, "Te": 13}, "density_g_per_cm3": 4.234, "youngs_modulus_gpa": 15.246, "mean_coordination": 2.62, "mean_bond_length_angstrom": 2.413, "formation_energy_ev_per_atom": -0.158, "refractive_index": 2.603, "tauc_gap_ev": 1.402, "bulk_modulus_gpa": 11.901, "shear_modulus_gpa": 5.925, "hse06_gap_between_levels_at_gamma_ev": 1.473, "failures": ["It gave no response to a field. Its Born charges missed their sum rule by over 0.1 e an atom, as a stalled run's can, and it is left out."], "structure_from_the_learned_potential": {"cubic_cell_side_angstrom": 14.575, "positions_angstrom": {"Ge": [[13.859, 3.768, 11.805], [1.061, 0.523, 11.29], [1.013, 8.391, 1.313], [3.793, 1.006, 4.763], [4.627, 5.99, 12.088], [8.011, 8.599, 7.32], [2.743, 4.594, 6.008], [7.836, 10.846, 4.743], [6.354, 5.549, 0.595], [12.233, 10.218, 10.992], [13.777, 9.701, 4.111], [6.021, 5.51, 6.363], [13.185, 14.378, 8.306], [2.491, 6.649, 8.942], [1.959, 0.666, 3.18], [7.084, 12.998, 9.207], [9.69, 6.801, 0.149], [12.088, 8.264, 1.314], [3.313, 13.686, 12.832], [9.083, 12.245, 12.009], [3.005, 6.117, 0.69], [5.709, 12.177, 14.09], [13.998, 7.413, 10.954], [5.212, 12.961, 6.822], [14.026, 10.865, 7.833], [11.948, 3.124, 8.321], [14.571, 2.873, 3.586], [6.844, 5.87, 8.831], [4.8, 12.865, 3.063], [9.631, 5.519, 7.04]], "S": [[9.984, 7.718, 6.88], [5.639, 0.256, 3.684], [12.524, 7.962, 3.477], [8.932, 4.934, 9.076], [8.4, 10.748, 6.893]], "Se": [[5.137, 11.679, 8.784], [11.287, 11.593, 12.711], [11.666, 7.91, 11.058], [0.464, 4.313, 5.416], [1.333, 10.539, 9.328], [13.786, 9.498, 0.203], [3.265, 4.563, 13.465], [14.389, 0.584, 4.156], [11.92, 6.078, 0.5], [6.633, 14.388, 11.062], [4.517, 3.231, 5.152], [3.325, 7.633, 10.949], [9.978, 9.129, 0.691], [6.195, 11.527, 1.735], [10.827, 14.016, 8.247], [3.18, 14.329, 10.552], [11.886, 4.871, 6.71], [3.251, 14.224, 6.65], [7.497, 10.908, 13.178], [3.714, 11.357, 13.079], [14.023, 9.018, 6.371], [2.724, 6.879, 5.253], [1.695, 2.677, 1.921], [13.742, 13.851, 10.563], [9.057, 12.589, 3.738], [8.837, 11.501, 9.786], [1.219, 14.47, 13.591], [12.524, 3.864, 2.92], [11.875, 11.036, 8.804], [13.849, 1.924, 7.576], [0.15, 5.898, 12.569], [5.908, 4.594, 10.688], [11.869, 4.001, 10.549], [7.145, 8.209, 9.462], [8.813, 0.023, 12.025], [5.169, 14.487, 14.123], [4.69, 5.665, 2.272], [3.17, 4.444, 8.348], [0.86, 6.037, 1.731], [7.231, 14.15, 7.101], [6.389, 8.03, 5.568], [7.889, 8.699, 3.774], [0.086, 6.76, 8.786], [12.975, 11.757, 3.275], [8.125, 4.588, 5.509], [1.445, 9.543, 3.311], [14.31, 12.939, 6.725], [8.306, 5.903, 1.869], [5.918, 7.334, 13.578], [5.268, 11.361, 4.984], [2.987, 8.411, 0.03], [1.18, 2.812, 10.774]], "Te": [[9.494, 1.349, 2.165], [9.743, 1.773, 8.067], [12.036, 0.396, 13.299], [10.913, 2.397, 4.262], [13.06, 2.859, 14.094], [9.144, 5.92, 12.34], [3.703, 8.163, 7.197], [2.342, 12.859, 2.275], [11.315, 14.096, 1.217], [9.172, 3.438, 13.416], [11.306, 12.596, 5.051], [6.495, 3.209, 14.061], [0.324, 9.957, 11.561]]}}, "structure_relaxed_by_dft": {"cubic_cell_side_angstrom": 14.703, "positions_angstrom": {"Ge": [[13.695, 3.666, 11.834], [0.976, 0.797, 11.303], [1.129, 8.478, 1.694], [3.929, 0.914, 4.707], [4.79, 6.09, 12.26], [8.02, 8.635, 7.248], [3.017, 4.484, 6.144], [7.938, 10.933, 4.771], [6.49, 5.577, 0.633], [12.058, 9.664, 11.317], [13.742, 9.719, 4.423], [6.298, 5.39, 6.477], [13.262, 14.497, 8.459], [2.904, 6.554, 9.035], [2.104, 0.577, 3.138], [6.957, 13.253, 9.24], [9.832, 7.031, 0.219], [12.286, 8.303, 1.505], [3.11, 13.999, 12.923], [8.798, 12.682, 12.136], [3.115, 6.232, 0.754], [5.453, 12.395, 14.108], [14.165, 7.224, 10.588], [5.204, 12.983, 6.758], [13.836, 10.95, 8.16], [12.029, 3.029, 8.294], [0.247, 2.841, 3.611], [7.0, 5.895, 8.959], [4.978, 12.879, 2.988], [9.852, 5.618, 7.288]], "S": [[10.029, 7.801, 6.83], [5.784, 0.138, 3.676], [12.662, 7.908, 3.662], [9.121, 5.168, 9.338], [8.385, 10.816, 6.946]], "Se": [[5.048, 11.85, 8.799], [10.776, 12.161, 13.175], [12.104, 7.754, 9.658], [0.747, 4.167, 5.542], [1.146, 10.509, 9.41], [14.06, 9.507, 0.474], [3.226, 4.806, 13.525], [14.692, 0.545, 4.19], [11.956, 6.111, 0.728], [6.441, 0.214, 10.846], [4.759, 3.107, 5.224], [3.569, 7.7, 11.006], [10.265, 9.337, 0.819], [6.357, 11.703, 1.492], [10.882, 14.245, 8.526], [3.067, 14.582, 10.616], [12.146, 5.049, 7.055], [3.214, 14.18, 6.487], [6.869, 11.325, 12.583], [3.317, 11.643, 13.341], [13.33, 9.164, 6.677], [2.788, 6.77, 5.413], [1.914, 2.608, 1.914], [13.862, 14.079, 10.733], [9.143, 12.698, 3.79], [8.789, 11.924, 9.858], [1.147, 0.392, 13.662], [13.028, 4.008, 2.937], [12.033, 11.398, 9.578], [13.946, 1.845, 7.535], [14.175, 5.916, 12.524], [6.112, 4.678, 10.895], [11.686, 3.207, 10.621], [7.089, 8.302, 9.376], [8.512, 0.334, 12.023], [5.05, 0.014, 14.131], [4.778, 5.517, 2.275], [3.666, 4.354, 8.454], [0.998, 6.094, 1.84], [7.175, 14.224, 7.032], [6.511, 7.967, 5.437], [8.024, 8.825, 3.715], [0.576, 6.518, 8.628], [12.984, 11.764, 3.456], [8.441, 4.501, 5.754], [1.353, 9.543, 3.81], [14.246, 12.934, 6.895], [8.406, 6.08, 1.9], [6.026, 7.406, 13.809], [5.364, 11.353, 4.906], [3.16, 8.605, 0.454], [0.985, 3.063, 10.684]], "Te": [[9.814, 1.579, 2.334], [9.964, 1.683, 7.442], [11.741, 0.07, 13.45], [11.357, 2.636, 4.319], [13.174, 2.68, 14.12], [9.456, 6.252, 12.476], [3.974, 8.096, 7.211], [2.517, 12.914, 2.231], [11.61, 14.391, 1.449], [9.53, 3.772, 13.627], [11.34, 12.681, 5.176], [6.829, 3.296, 14.162], [0.234, 9.61, 11.588]]}}, "run_times": ["melt and quench on a learned NEP in LAMMPS, and an anneal on PET-MAD-S 1.6, 6 runs (100 atoms): 1,033 to 1,083 s each on 4 vCPUs (AMD EPYC).", "r²SCAN+rVV10 relaxation in VASP, 6 runs (100 atoms): 1,007 to 2,496 s each on 16 vCPUs (AMD EPYC).", "r²SCAN response to a field in VASP, 4 runs (100 atoms): 2,371 to 5,166 s each on 16 vCPUs (AMD EPYC).", "r²SCAN+rVV10 force constants in VASP, 3 runs (100 atoms): 571 to 1,040 s each on 16 vCPUs (AMD EPYC, Intel Xeon).", "r²SCAN+rVV10 elastic constants in VASP, 6 runs (100 atoms): 953 to 1,772 s each on 16 vCPUs (AMD EPYC, Intel Xeon).", "HSE06 levels in VASP, 4 runs (100 atoms): 222 to 298 s each on 16 vCPUs (AMD EPYC, Intel Xeon).", "r²SCAN optical spectrum in VASP, 4 runs (100 atoms): 713 to 818 s each on 16 vCPUs (AMD EPYC)."]}